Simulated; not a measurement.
{"formula": "Sr5Al4", "space_group": "C2/m", "property": "Bader charges", "method": {"name": "r²SCAN, with Bader's analysis of the density", "program": "our DFT code", "known_error": "In our tests on over 100 crystals, our DFT code's and VASP's mean charges of an element differed by 0.01 e in the median, and by about 0.3 e at most, in perchlorates, where our DFT code's match a calculation with all the electrons."}, "notes": ["Sites are numbered by element in the order of the structure's list, and are given only where an element's atoms differ by 0.05 e or more.", "A Bader charge is not an oxidation state: in a salt it's usually smaller, and in an alloy it also counts how the atoms share the space.", "Our own script averages the atoms' charges, and gives any maximum of the density on a bond between two like atoms of a non-metal or metalloid to those atoms.", "Electrons between the atoms, as in an electride, count as an atom's unless the density has a maximum there."], "values": {"mean_charges_e": {"Sr": 1.24, "Al": -1.55}, "charges_of_unlike_sites_e": {"Sr1": 1.16, "Sr2": 1.28, "Sr3": 1.24, "Al1": -1.38, "Al2": -1.71}, "mean_basin_volumes_Å3": {"Sr": 24.8, "Al": 47.6}}, "structure": {"cell": {"a": 11.588, "b": 5.151, "c": 11.476, "beta": 113.33}, "sites": [["Sr", "2a", 0, 0, 0], ["Sr", "4i", 0.1089, 0, 0.3986], ["Sr", "4i", 0.2469, 0, 0.8269], ["Al", "4i", 0.4072, 0, 0.3833], ["Al", "4i", 0.445, 0, 0.1732]], "relaxed_in": "r²SCAN", "starting_structure": "a calculated one from the Alexandria database"}, "ground_state": {"method": "r²SCAN", "program": "our DFT code", "energy_above_hull_meV_per_atom": 64, "magnetic_order": "none"}, "run_times": {"this_property": ["Our DFT code, r²SCAN single point with Bader charges (9 atoms, 288 k-points): 9 s on 16 vCPUs (Intel Xeon)."]}}